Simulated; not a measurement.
{"material": "amorphous C₄₈B₂₆N₂₆ at 3.254 g/cm³", "nominal_atomic_percent": {"B": 26.0, "C": 48.0, "N": 26.0}, "how_its_cells_were_made": "Learned potentials (NEPs) cooled 6 melts of about 100 atoms (starting temperature 5300 to 5700 K) at 11 to 47 K/ps, at the stated density. Of several coolings of each, the amorphous one of lowest energy was annealed by the learned potential PET-MAD. The amorphous ones were 6 from NEP89. VASP, in r²SCAN+rVV10 without spin, then relaxed each glass's atoms at 0 K. Springs hindered gas molecules from forming while it was hot. The density is an input. So fast a quench leaves far more dangling bonds than a real film has, and the composition may really crystallise or unmix.", "cells": 6, "density": {"method": "It's an input.", "g_per_cm3": 3.25}, "pressure": {"method": "The static pressure at that density, in r²SCAN+rVV10 by our DFT code.", "known_error": "It was within 1.5 GPa of VASP's in 19 films. It depends on the quench, and isn't a prediction of a deposited film's stress.", "caution": "Some of these results are doubtful; see the notes after them.", "gpa": 22.3, "notes_on_the_results": {"caution": ["At this density the quenched network is strongly compressed, so the values below aren't those of a film that is free of stress."]}}, "thermal_conductivity": {"method": "Calculated by the harmonic theory of Allen and Feldman, in r²SCAN+rVV10 without spin, by our plane-wave PAW DFT code. That relaxed each cell's atoms again at its volume, to 0.003 eV/Å, and found its force constants by perturbation theory, at 500 eV and the k-point (¼, ¼, ¼). They were interpolated to 4×4×4 wavevectors, with the long-ranged forces of the Born charges. Those forces are left out in cells 1, 4 and 5, where the filled and empty levels at that k-point, which may be a defect's, lie within 0.5 eV, and the levels there are smeared by 0.05 eV. A mode's diffusivity sums its couplings to the others by the heat flux, and we gave that sum's delta function a Gaussian's standard deviation of 2.8 to 2.9 meV, which is four spacings of the lower half of the modes. The modes have Bose–Einstein statistics, and the structure is frozen at every temperature. Anharmonicity, the long free paths of sound waves, any electrons' heat and a film's interfaces are left out.", "known_error": "It failed its check, and can read far too low. For 17 films of silicon nitride, silicon and carbon at room temperature, it gave a median 0.7 of the measured value, and 0.4 to 1.0 for eight in ten. It told them apart no better than one constant does. Hydrogenated silicon came out at a third of the measured value, and a bulk diamond-like carbon at under a tenth. Three carbon films read 0.8 to 1.5 at room temperature, and 0.4 to 0.9 at 100 K.", "numerical_tests": "In tests on ten networks' cells, more k-points moved the value at 300 K by 1% or less, and the Born charges' forces by up to 3%. Twice the atoms raised silicon's by 11%. VASP's force constants, with our own sum, agreed within about 1% in one cell.", "cautions": ["Some of these results are doubtful; see the notes after them."], "at_300_k_w_per_m_k": 2.19, "its_standard_error_over_the_cells": 0.02, "by_cell_at_300_k_w_per_m_k": {"1": 2.15, "2": 2.22, "3": 2.25, "4": 2.22, "5": 2.14, "6": 2.16}, "thermal_diffusivity_at_300_k_mm2_per_s": 0.962, "by_temperature_w_per_m_k": {"100 K": 0.466, "150 K": 0.917, "200 K": 1.39, "250 K": 1.82, "300 K": 2.19, "400 K": 2.75, "500 K": 3.12, "600 K": 3.36}, "notes_on_the_results": {"cautions": ["In every cell, halving or doubling the Gaussian changes the value at 300 K by 11 to 17%.", "In every cell, halving or doubling the Gaussian changes the value at 100 K by 38 to 50%."]}}, "minimum_thermal_conductivity": {"method": "Cahill and Pohl's formula, for comparison, with the speeds of sound from Voigt's averages of VASP's r²SCAN+rVV10 elastic constants. For those a learned potential proposed how the ions follow a strain.", "known_error": "For 17 films, the value at 300 K was a median 0.75 of the measured one, and 0.55 to 1.5 for eight in ten. It told them apart no better than one constant does.", "longitudinal_and_transverse_speeds_km_per_s": [15.0, 9.09], "at_300_k_w_per_m_k": 1.9, "at_high_temperature_w_per_m_k": 5.4}, "thermodynamics": {"method": "Our harmonic sums over the same r²SCAN+rVV10 modes of our DFT code, at constant volume.", "known_error": "They weren't checked against measurements. They leave out anharmonicity, expansion, the glass transition and the configurational entropy.", "heat_capacity_j_per_g_k": {"100 K": 0.0676, "150 K": 0.189, "200 K": 0.35, "250 K": 0.526, "300 K": 0.7, "400 K": 1.01, "500 K": 1.25, "600 K": 1.42}, "vibrational_entropy_at_300_k_j_per_k_and_mole_of_atoms": 4.34, "zero_point_energy_mev_per_atom": 162.0}, "vibrations": {"method": "Our sums over the same harmonic r²SCAN+rVV10 modes and Allen–Feldman diffusivities of our DFT code, with the cells pooled. A participation ratio is 1 where all atoms share a mode's energy equally.", "known_error": "They weren't checked against measurements. In four cells of various glasses, VASP's wavenumbers agreed within about 5 cm⁻¹ (root mean square). So small a cell describes the lowest band poorly, and overstates a localised mode's participation ratio.", "columns": ["per cent of the modes", "their mean diffusivity in mm²/s", "per cent of the conductivity at 300 K", "their mean participation ratio at Γ", "per cent of the infrared intensity at Γ, by the Born charges of cells 2, 3 and 6"], "by_wavenumber_per_cm": {"0 to 100": [0.1, 8.291, 2.1, null, 0.0], "100 to 200": [0.8, 4.528, 10.7, 0.15, 0.2], "200 to 300": [2.8, 1.913, 14.7, 0.32, 1.5], "300 to 400": [5.3, 1.167, 14.9, 0.44, 2.0], "400 to 500": [7.3, 0.968, 14.8, 0.47, 2.9], "500 to 600": [8.6, 0.879, 13.3, 0.5, 2.3], "600 to 700": [9.4, 0.816, 11.0, 0.52, 4.5], "700 to 800": [9.8, 0.73, 8.2, 0.51, 5.5], "800 to 900": [9.0, 0.613, 4.9, 0.48, 6.9], "900 to 1000": [8.8, 0.446, 2.7, 0.41, 9.1], "1000 to 1100": [9.3, 0.323, 1.5, 0.39, 13.1], "1100 to 1200": [9.3, 0.227, 0.8, 0.34, 11.6], "1200 to 1300": [7.8, 0.141, 0.3, 0.27, 12.4], "1300 to 1400": [5.4, 0.085, 0.1, 0.15, 13.2], "1400 to 1500": [3.3, 0.045, 0.0, 0.09, 7.8], "1500 to 1600": [1.6, 0.015, 0.0, 0.04, 4.0], "1600 to 1700": [0.8, 0.005, 0.0, 0.03, 2.3], "1700 to 1800": [0.4, 0.014, 0.0, 0.03, 0.6], "1800 to 1900": [0.1, 0.001, 0.0, 0.02, 0.0]}}, "dielectric_response": {"method": "Perturbation theory in r²SCAN+rVV10 by our DFT code, on a shifted 2×2×2 mesh, with the ions' part from the harmonic modes at Γ. One soft mode can dominate that part in a cell, so these are medians over cells 2, 3 and 6.", "known_error": "These weren't checked against measurements, and defect levels in a quenched cell's gap can inflate them. In 16 cells the electronic constant was a median 7% above that of a method in VASP, and the static one 11%. In cell 6, the program warned that the k-points may be too few for this response.", "electronic_dielectric_constant": 8.71, "static_dielectric_constant": 11.8, "mean_born_charges_e": {"B": 1.85, "C": 0.04, "N": -1.99}}, "run_times": ["r²SCAN+rVV10 relaxation, perturbation theory and Allen–Feldman sums in our DFT code, 3 runs (100 atoms): 286 to 322 s each on 16 vCPUs (AMD EPYC).", "r²SCAN+rVV10 relaxation, perturbation theory with a field and Allen–Feldman sums in our DFT code, 3 runs (100 atoms): 344 to 409 s each on 16 vCPUs (AMD EPYC)."]}